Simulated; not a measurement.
{"formula": "CsCrSnF6", "space_group": "Cm", "property": "magnetic ground state among collinear orders", "method": {"name": "r²SCAN+U (U = 1 eV on Cr)", "program": "dft", "known_error": "On oxides and halides with a U in our tests, it told rightly whether a magnet has a net moment or is an antiferromagnet in 158 of 184, missed measured ordered moments by 0.3 μB on average, and gave an order to 10 of 11 that really have none. Its competing phases and elements may have used any of our builds. Put on one zero, their energies agreed within 0.13 meV per atom in nine of ten, but about one magnetic run in fifty ended in another state."}, "notes": ["The moments are spins alone, and a site's is that within a sphere whose radius is about 0.4 of its atom's shortest bond.", "The values with spin–orbit coupling rest on a further run, with no atom moved and the spins started along c. All the others leave it out.", "In our tests on five chlorides and bromides, the gap in r²SCAN with a U was up to 1.5 eV too narrow. We have tested no fluoride, whose gap may be several eV too narrow."], "caution": "Some of these results are doubtful; see the notes after them.", "structure": {"cell": {"a": 9.788, "b": 5.825, "c": 5.765, "beta": 90.06}, "sites": [["Cs", "2a", 0, 0, 0], ["Cr", "2a", 0.3475, 0, 0.4105], ["Sn", "2a", 0.6581, 0, 0.4949], ["F", "2a", 0.2123, 0, 0.6333], ["F", "2a", 0.5107, 0, 0.205], ["F", "4b", 0.25, 0.2411, 0.246], ["F", "4b", 0.4563, 0.2245, 0.5626]], "relaxed_in": "r²SCAN+U (U = 1 eV on Cr)", "starting_structure": "a calculated one from the Alexandria database"}, "values": {"magnetic_order": "ferromagnetic", "kind_of_order_is_decided_in_this_method": false, "net_moment_μB_per_formula_unit": 3.0, "magnetisation_T": 0.21, "site_moments_μB": {"Cr": 2.34}, "with_spin_orbit": {"sizes_of_spin_moments_μB": {"Cr": 2.34}, "net_spin_moment_μB_per_formula_unit": 3.0}, "without_it_on_the_same_k_points": {"sizes_of_spin_moments_μB": {"Cr": 2.34}, "net_spin_moment_μB_per_formula_unit": 3.0}, "list_of_orders": [{"order": "spins opposed in all of the Cr–Cr pairs at 5.70 Å and none at 5.77 Å", "energy_meV_per_magnetic_atom": -0.1}, {"order": "spins opposed in all of the Cr–Cr pairs at 5.70 Å and all at 5.77 Å", "energy_meV_per_magnetic_atom": -0.1}, {"order": "spins opposed in half of the Cr–Cr pairs at 5.70 Å and none at 5.77 Å", "energy_meV_per_magnetic_atom": -0.1}, {"order": "spins opposed in half of the Cr–Cr pairs at 5.70 Å and all at 5.77 Å", "energy_meV_per_magnetic_atom": -0.1}, {"order": "parallel spins", "energy_meV_per_magnetic_atom": 0}]}, "ground_state": {"method": "r²SCAN+U", "program": "dft", "energy_above_hull_meV_per_atom": 21}, "notes_on_the_results": {"notes": ["By their coarse meshes of k-points, the list's energies can be several meV off.", "The lowest orders that were compared lie within 1 meV per magnetic atom of each other, so in this method the crystal would order only below about 10 K, if at all, unless other pairs of spins couple more strongly.", "The crystal's relaxation began in space group P1 with 9 atoms in the primitive cell, and ended within 0.03 Å of the higher symmetry of space group Cm.", "The magnetic order is undecided, since the lowest states are too close to rank with confidence. One of them has opposed spins and no net moment, and the values are for another.", "No state is clearly lower than this one, of those found from seven collinear starts. The list's distances and energies, per Cr, are from rougher runs with fewer k-points, on the structure relaxed from parallel spins. With the two compared states relaxed and with the full k-points, the best other state lies 0.1 meV per Cr lower. That is so slight that parallel spins are shown by convention. The gap depends on the order: in r²SCAN+U and on the same k-points, another state, with opposed spins and no net moment, has a gap that is 0.20 eV wider. The list leaves out further states, from 0.0 up."]}}